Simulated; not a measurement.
{"formula": "PtCu5Al2", "space_group": "Pbam", "property": "relaxed structure and formation energy", "method": {"name": "r²SCAN", "program": "dft", "known_error": "On alloys and other crystals with few anions or none in our tests, it missed measured formation enthalpies by 0.05 eV per atom and volumes by 1.5% on average. Its competing phases and elements may have used any of our builds. Put on one zero, their energies agreed within 0.13 meV per atom in nine of ten, but about one magnetic run in fifty ended in another state."}, "notes": ["A learned potential took the relaxation's first steps, and DFT finished it. No distortion of lower symmetry was looked for, except any that an order of spins or orbitals brings, so the crystal may be unstable against one.", "The values with spin–orbit coupling rest on a further run, with no atom moved. All the others leave it out.", "The hull is built from a list of measured and predicted phases of these elements, in the same method. Most of those were relaxed by a learned potential and then loosely by DFT, which in a few left the potential's cell as it was.", "In our tests the cohesive energies of 22 transition metals missed by 0.4 eV per atom on average, and a compound carries its elements' errors in proportion.", "The states at the Fermi level are averaged over about 0.1 eV.", "A label such as Cu1 counts that element's sites, in the structure's order.", "The formation energy is relative to fcc Pt, fcc Cu and fcc Al.", "Our list of phases has no other structure of this formula, so none was compared."], "structure": {"cell": {"a": 5.235, "b": 10.505, "c": 3.66}, "sites": [["Pt", "2a", 0, 0, 0], ["Cu", "2c", 0, 0.5, 0], ["Cu", "4g", 0.0108, 0.2543, 0], ["Cu", "4h", 0.2337, 0.6325, 0.5], ["Al", "4h", 0.2395, 0.877, 0.5]], "relaxed_in": "r²SCAN", "before_relaxation": {"source": "a calculated one from the Alexandria database", "space_group": "Pbam", "cell": {"a": 5.234, "b": 10.52, "c": 3.778}, "sites": [["Pt", "2a", 0, 0, 0], ["Cu", "2c", 0, 0.5, 0], ["Cu", "4g", 0.0156, 0.2551, 0], ["Cu", "4h", 0.2322, 0.6332, 0.5], ["Al", "4h", 0.2353, 0.8784, 0.5]]}}, "values": {"formation_energy_eV_per_atom": -0.34, "energy_above_hull_meV_per_atom": 49, "cohesive_energy_eV_per_atom": 4.38, "band_gap_eV": 0.0, "states_at_fermi_level_per_eV_per_atom": 0.32, "unenhanced_sommerfeld_coefficient_mJ_per_K2_per_mol_of_atoms": 0.76, "density_g_per_cm3": 9.35, "volume_Å3_per_atom": 12.58, "magnetic_order": "none", "formation_energy_with_spin_orbit_eV_per_atom": -0.334, "band_gap_with_spin_orbit_eV": 0.0, "states_at_fermi_level_with_spin_orbit_per_eV_per_atom": 0.32, "dimensions_of_bonding": 3, "is_polar": false, "nearest_neighbours_Å": {"Cu–Cu": 2.53, "Pt–Al": 2.57}, "neighbours": {"Pt": "4 Al at 2.57 Å and 8 Cu (2 at 2.62, 2 at 2.67 and 4 at 2.69 Å) [cuboctahedron]", "Cu1": "6 Cu (2 at 2.58 and 4 at 2.60 Å), 2 Pt at 2.62 Å and 4 Al at 2.62 Å [cuboctahedron]", "Cu2": "7 Cu at 2.53 to 2.62 Å, 4 Al (2 at 2.59 and 2 at 2.64 Å) and 1 Pt at 2.67 Å [cuboctahedron]", "Cu3": "6 Cu (2 at 2.53 and 4 at 2.60 Å), 4 Al at 2.57 to 2.69 Å and 2 Pt at 2.69 Å [cuboctahedron]", "Al": "2 Pt at 2.57 Å and 10 Cu at 2.57 to 2.69 Å [cuboctahedron]"}, "shortest_distances_of_other_pairs_Å": {"Al–Al": 3.6, "Pt–Pt": 3.66}, "lowest_mixture_of_other_formulas": [{"formula": "Cu5Al", "space_group": "P-62m", "share_of_atoms": 0.375, "formation_energy_eV_per_atom": -0.137, "structure_is_from": "Alexandria"}, {"formula": "Pt2Al3", "space_group": "P-3m1", "share_of_atoms": 0.312, "formation_energy_eV_per_atom": -1.083, "structure_is_from": "the Materials Project"}, {"formula": "Cu", "share_of_atoms": 0.312}], "energy_above_that_mixture_meV_per_atom": 49}, "notes_on_the_results": {"notes": ["The relaxed crystal is itself among the listed phases, one from Alexandria.", "No lower state came from starting with parallel spins."]}, "run_times": {"relaxation_and_ground_state": ["The learned potential PET-MAD, first guess at the structure, which DFT may not use (16 atoms): 9 s on 4 vCPUs (Intel Xeon).", "r²SCAN single point, 5 runs (16 atoms): from 19 s (180 k-points, spin-polarised, light settings) to 45 s (420 k-points) on 4 vCPUs (Intel Xeon), summing to 2.3 min.", "r²SCAN relaxation (16 atoms, 180 k-points, 5 steps): 31 s on 4 vCPUs (Intel Xeon 6975P-C).", "r²SCAN single point with band energies (16 atoms, 216 k-points, bands at 222 k-points): 3.8 min on 4 vCPUs (AMD EPYC 7R43).", "r²SCAN single point with density of states (16 atoms, 96 k-points, 768-point k-mesh for the density of states): 75 s on 4 vCPUs (Intel Xeon Platinum 8124M).", "r²SCAN+SOC single point with density of states (16 atoms, 96 k-points, 768-point k-mesh for the density of states): 33 s on 16 vCPUs (AMD EPYC).", "Together these used 41 vCPU-minutes."]}}